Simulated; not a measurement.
{"formula": "GeO2", "space_group": "Pbcn", "property": "electric field gradients and quadrupole couplings", "method": {"name": "r²SCAN", "program": "dft", "known_error": "In our tests on 74 crystals, 83 quadrupole couplings of various elements lay typically 10% from the measured ones, and within 25% four times in five, though small ones can be far off."}, "notes": ["The gradients are for atoms at rest. Vzz is the tensor's principal value of largest size. A coupling is the size of eQVzz/h, for the isotope's tabulated quadrupole moment Q (Stone, IAEA, INDC(NDS)-0833, 2021).", "The remaining notes are on the crystal's structure and ground state.", "The gap in r²SCAN is typically 20 to 30% too narrow, by our tests."], "caution": "Some of these results are doubtful; see the notes after them.", "values": {"sites": {"Ge": {"Vzz_1e21_V_per_m2": 1.94, "asymmetry": 1.0, "isotope": "73Ge", "quadrupole_coupling_size_MHz": 9.21, "highest_NQR_line_MHz": 1.4}, "O": {"Vzz_1e21_V_per_m2": -13.1, "asymmetry": 0.4, "Vzz_axis": "at 84° to its shortest bond (to Ge)", "isotope": "17O", "quadrupole_coupling_size_MHz": 8.1, "highest_NQR_line_MHz": 2.36}}}, "structure": {"cell": {"a": 4.311, "b": 5.326, "c": 4.771}, "sites": [["Ge", "4c", 0, 0.1578, 0.25], ["O", "8d", 0.2319, 0.1133, 0.5793]], "relaxed_in": "r²SCAN", "starting_structure": "a calculated one from the Materials Project"}, "ground_state": {"method": "r²SCAN", "program": "dft", "energy_above_hull_meV_per_atom": 36, "magnetic_order": "none"}, "notes_on_the_results": {"notes": ["By Löwdin's projections, O's p orbital along the axis of Vzz holds 1.88 electrons, and the two across it 1.58 each on average. These counts move charge from anions to cations, so they compare only between sites with like neighbours, and to about 0.03 electron. They can explain a change of tens of percent in a gradient, but no smaller one.", "Where the asymmetry is near 1, Vzz's sign and axis say little.", "The remaining notes are on the crystal's structure and ground state.", "The crystal lies 36 meV per atom above another structure of this formula, one from the Materials Project in space group P4_2/mnm."]}, "run_times": {"this_property": ["r²SCAN single point with electric field gradients (12 atoms, 360 k-points): 11 s on 4 vCPUs (AMD EPYC).", "r²SCAN single point (12 atoms, 360 k-points): 16 s on 4 vCPUs (Intel Xeon).", "Together these used 1.8 vCPU-minutes."]}}